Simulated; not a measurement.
{"formula": "Na2Tl3AgCl6", "space_group": "C2/m", "property": "band gap", "method": {"name": "HSE06, without phonons or spin–orbit coupling, but for the values that name the coupling", "program": "dft", "known_error": "In our tests on ten halides of Tl or Pb, HSE06 without spin–orbit coupling missed the measured gap by 0.3 eV on average, either way."}, "notes": ["The change that spin–orbit coupling makes to the gap is from HSE06 made self-consistent with it.", "In our tests on five halides of Tl or Pb, HSE06's gap with the coupling was 0.4 to 1.0 eV narrower than the measured one.", "Coordinates of k are in the reciprocal axes of the conventional cell."], "values": {"band_gap_eV": 3.5, "gap_type": "direct", "valence_top_at": "zone-boundary point k = (0, 1, 0)", "conduction_bottom_at": "zone-boundary point k = (0, 1, 0)", "least_direct_gap_eV": 3.5, "band_gap_with_spin_orbit_eV": 3.33, "least_direct_gap_with_spin_orbit_eV": 3.33}, "structure": {"cell": {"a": 7.071, "b": 12.243, "c": 7.595, "beta": 108.09}, "sites": [["Na", "4g", 0, 0.1667, 0], ["Tl", "2c", 0, 0, 0.5], ["Tl", "4h", 0, 0.3333, 0.5], ["Ag", "2b", 0, 0.5, 0], ["Cl", "4i", 0.238, 0, 0.2094], ["Cl", "8j", 0.2353, 0.3343, 0.2086]], "relaxed_in": "r²SCAN+rVV10", "starting_structure": "a calculated one from the Alexandria database"}, "ground_state": {"method": "r²SCAN+rVV10", "program": "dft", "energy_above_hull_meV_per_atom": 40, "band_gap_eV": 2.72, "band_gap_with_spin_orbit_eV": 2.55, "magnetic_order": "none"}, "run_times": {"this_property": ["HSE06 single point with band energies, 2 runs (12 atoms): 15 s (18 k-points, bands at 1 k-point) and 24 s (36 k-points, bands at 5 k-points) on 16 vCPUs (Intel Xeon).", "HSE06+SOC single point with band energies (12 atoms, 18 k-points, bands at 1 k-point): 42 s on 16 vCPUs (AMD EPYC).", "Together these used 22 vCPU-minutes."]}}